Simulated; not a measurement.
{"formula": "Rb4RhGeCl12", "space_group": "P4/mmm", "property": "refractive index and optical absorption", "method": {"name": "r²SCAN+rVV10 by independent particles, moved to HSE06's gap, without excitons, local fields, phonons or spin–orbit coupling", "program": "dft", "known_error": "We have no test on magnets, and in our tests on 54 other crystals with direct gaps over 1.2 eV, it missed the refractive index measured below the gap by 3% on average."}, "notes": ["The onsets share the error of HSE06's gap. In our one test on a magnet of a 4d or 5d metal HSE06's gap was about 2 eV wider than the measured one, and in 44 magnetic insulators of 3d metals it missed by 0.7 eV on average.", "The remaining notes are on the crystal's structure and ground state.", "Without a U, the gap in r²SCAN+rVV10 of a compound with moments on an open d shell can be several times too narrow.", "r²SCAN+rVV10 can choose the wrong magnetic order, or give one to a crystal that really has none."], "caution": "Some of these results are doubtful; see the notes after them.", "structure": {"cell": {"a": 6.862, "c": 10.001}, "sites": [["Rb", "4i", 0, 0.5, 0.2522], ["Rh", "1a", 0, 0, 0], ["Ge", "1d", 0.5, 0.5, 0.5], ["Cl", "2g", 0, 0, 0.2352], ["Cl", "2h", 0.5, 0.5, 0.268], ["Cl", "4j", 0.2385, 0.2385, 0], ["Cl", "4k", 0.263, 0.263, 0.5]], "relaxed_in": "r²SCAN+rVV10", "starting_structure": "a guess, made by putting other elements into another crystal's structure, and relaxing or resizing it with learned potentials"}, "values": {"refractive_index_at_long_wavelengths": 1.91, "electronic_permittivity": 3.64, "refractive_index_at_589_nm": 2.27, "refractive_index_at_589_nm_by_polarisation": {"across c": 2.45, "along c": 1.89}, "birefringence_at_long_wavelengths": 0.109, "birefringence_at_589_nm": 0.556, "abbe_number": null, "onset_of_direct_absorption_at_1_per_μm_eV": 2.12, "onset_above_band_gap_eV": 0.66, "onset_of_direct_absorption_at_10_per_μm_eV": 2.21, "direct_absorption_at_589_nm_per_μm": 0.92, "efficiency_of_an_ideal_solar_cell_0.5_μm_thick_by_direct_absorption_percent": 13.6}, "ground_state": {"method": "r²SCAN+rVV10", "program": "dft", "energy_above_hull_meV_per_atom": 0, "magnetic_order": "antiferromagnetic"}, "notes_on_the_results": {"notes": ["Every transition is moved up by 1.20 eV, which makes the least direct gap 1.52 eV, as in HSE06. The band gap in HSE06 is 1.46 eV, and without phonons nothing is absorbed between the two. The calculated cell, of 36 atoms, is nearly 8 copies of a smaller one, whose bands it folds together, so the least direct gap here may be an indirect gap of that smaller cell.", "The transition across r²SCAN+rVV10's least direct gap is forbidden or nearly so: its Kane energy 2|p|²/m is under 0.01 eV. No transition at that point up to 3.0 eV higher has a mean Kane energy of 1 eV.", "Direct absorption that is under 1 per μm, but can still matter in a thick piece, begins at the least direct gap of 1.52 eV.", "Some polarisation reaches 1 per μm at 2.05 eV, but from 3.26 to 3.89 eV none does, and only at 3.92 eV do they all. By axis, it is first reached at 2.05 eV across c and 3.90 eV along c. In between, the strongest absorption falls back to 0.08 per μm, at 3.48 eV.", "Up to 9 eV, the mean ε₂, smoothed by 0.1 eV, has 6 peaks, of which the lowest in energy and the most prominent are 2.2 at 2.3 eV, 3.0 at 4.4 eV, 2.3 at 6.3 eV and 1.9 at 8.0 eV.", "Light of 589 nm lies above the direct gap, so the index there is the real part of a complex one, which we haven't tested and which can change fast with the wavelength. The mean index doesn't rise from 656 nm to 486, where it is 2.09 and 1.82, so it has no Abbe number.", "Sunlight (AM1.5G) offers 30.4 mA/cm² above the band gap of 1.46 eV, of which a film 500 nm thick on a mirror, with no reflection at its front, absorbs 12.9 by direct transitions. With only the radiative loss of a perfect absorber with that gap, a film's efficiency would be 13.6%. That is as uncertain as the absorption near the edge.", "The shift exceeds the gap that it corrects, so the strength of the absorption near the edge is uncertain. Where that absorption is strong, the index is uncertain too, even at long wavelengths. In a magnet one shift for all transitions is crude, and those within an ion's own shell, which colour many such crystals, are missing.", "A weaker band lies below the main absorption, and the onset at 1 per μm may be either's.", "The remaining notes are on the crystal's structure and ground state.", "The ground state leaves out spin–orbit coupling, which is strong on Rh, and can change or remove the moments, and with them the order and any gap."]}, "run_times": {"this_property": ["HSE06 single point with band energies (36 atoms, 9 k-points, bands at 5 k-points, spin-polarised): 72 s on 32 vCPUs (Intel Xeon).", "r²SCAN+rVV10 single point with independent-particle optics (36 atoms, 245 k-points, 330 bands, k·p interpolation between the k-points, spin-polarised): 2.0 min on 16 vCPUs (AMD EPYC).", "r²SCAN+rVV10 single point with independent-particle optics (36 atoms, 245 k-points, 1 k-point for the optics, 55 empty bands, spin-polarised): 1.7 min on 16 vCPUs (Intel Xeon).", "Together these used 99 vCPU-minutes."]}}